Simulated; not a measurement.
{"formula": "RhPtZn6", "space_group": "Pmm2", "property": "Bader charges", "method": {"name": "r²SCAN, with Bader's analysis of the density", "program": "our DFT code", "known_error": "In our tests on over 100 crystals, our DFT code's and VASP's mean charges of an element differed by 0.01 e in the median, and by about 0.3 e at most, in perchlorates, where our DFT code's match a calculation with all the electrons."}, "notes": ["Sites are numbered by element in the order of the structure's list, and are given only where an element's atoms differ by 0.05 e or more.", "A Bader charge is not an oxidation state: in a salt it's usually smaller, and in an alloy it also counts how the atoms share the space.", "Our own script averages the atoms' charges, and gives any maximum of the density on a bond between two like atoms of a non-metal or metalloid to those atoms.", "Electrons between the atoms, as in an electride, count as an atom's unless the density has a maximum there.", "The values leave out spin–orbit coupling."], "structure": {"cell": {"a": 4.31, "b": 5.291, "c": 4.827}, "sites": [["Rh", "1a", 0, 0, 0], ["Pt", "1d", 0.5, 0.5, 0.3359], ["Zn", "1b", 0, 0.5, 0.0219], ["Zn", "1c", 0.5, 0, 0.3044], ["Zn", "2g", 0, 0.2419, 0.5101], ["Zn", "2h", 0.5, 0.2513, 0.8292]], "relaxed_in": "r²SCAN", "starting_structure": "a calculated one from the Open Quantum Materials Database"}, "values": {"mean_charges_e": {"Rh": -0.79, "Pt": -1.11, "Zn": 0.32}, "charges_of_unlike_sites_e": {"Zn1": 0.33, "Zn2": 0.36, "Zn3": 0.3, "Zn4": 0.3}, "mean_basin_volumes_Å3": {"Rh": 17.8, "Pt": 20.2, "Zn": 12.0}}, "ground_state": {"method": "r²SCAN", "program": "our DFT code", "energy_above_hull_meV_per_atom": 24, "magnetic_order": "none"}, "run_times": {"this_property": ["Our DFT code, r²SCAN single point with Bader charges (8 atoms, 784 k-points): 52 s on 4 vCPUs (AMD EPYC)."]}}